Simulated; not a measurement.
{"material": "Pb(111) on Pd₂Si(0001) (Fe₂P structure)", "family": "metal films on silicides and a germanide", "design": {"metal": "Pb(111)", "substrate": "Pd2Si(0001)"}, "interface": "Pb(111) on Pd₂Si(0001) (Fe₂P structure)", "metal_structure": "fcc", "model": "A clean film on a clean face, at 0 K. It is strained to a common cell with at least six of its atoms to a layer, and never to a smaller one or a multiple of that, even where the two lattices match, so it usually meets the face at many different sites. The work of adhesion is the work to part them, or twice the metal's surface energy if that is less. The contact angle follows from it by the Young–Dupré equation.", "method": "r²SCAN+rVV10 with PAW at 450 eV, in the DFT code. The learned potential PET-MAD searched for the face's reconstruction and the film's placing, and DFT relaxed the lowest that it found, with the ceramic's lower half held and the film's outer layers rigid. There is no dipole correction. Each material's crystal and surface energy, and an insulator's band edges, were calculated once beforehand, and aren't among this design's timed runs.", "check_against_measurements": {"summary": "No measurement of wetting was found for these crystals, so the values are unchecked. On insulating oxides and halides, the same method's changes were 0.73 J/m² off, against 0.84 for predicting none.", "properties": {}}, "caution": "Some of these results are doubtful; see the notes after them.", "work_of_adhesion_J_per_m2": 0.93, "work_to_part_J_per_m2": 1.76, "work_to_part_before_sides_relax_J_per_m2": 2.13, "work_to_part_by_PET_MAD_J_per_m2": 1.48, "given_back_as_sides_relax_J_per_m2": {"film": 0.25, "ceramic": 0.12}, "contact_angle_degrees": 0, "metal_surface_energy_J_per_m2": 0.47, "ceramic_surface_energy_mean_of_both_faces_J_per_m2": 1.91, "first_layer_above_highest_ceramic_atom_angstrom": 2.05, "first_layer_to_nearest_ceramic_atom": {"Pb–Pd": {"least_angstrom": 2.79, "mean_angstrom": 2.85, "film_atoms": 13, "film_atoms_near_the_least": 13, "near_means_within_angstrom": 0.35}, "Pb–Si": {"least_angstrom": 2.86, "mean_angstrom": 3.09, "film_atoms": 13, "film_atoms_near_the_least": 9, "near_means_within_angstrom": 0.35}}, "in_the_top_angstrom_of_a_cell_of_the_bare_face": "1 Si and 3 Pd", "area_angstrom2": 144.6, "film_principal_strains": [0.023, 0.023], "angle_as_laid_between_film_shortest_in_plane_bond_and_face_shortest_repeat_degrees": 13.9, "k_mesh": [2, 2, 1], "crystals": ["Pd₂Si is indexed in P-62m, with a = 6.460 Å, c = 3.479 Å, as DFT relaxed it. It started from the Crystallography Open Database's entry 9017376, which PET-MAD relaxed first."], "structure_relaxed_by_PET_MAD": {"cell_angstrom": [[-6.46, 11.189, 0.0], [-12.92, 0.0, 0.0], [0.0, 0.0, 30.639]], "elements": ["Pd", "Pd", "Pd", "Pd", "Pd", "Pd", "Pd", "Pd", "Pd", "Pd", "Pd", "Pd", "Si", "Si", "Si", "Si", "Si", "Si", "Si", "Si", "Pd", "Pd", "Pd", "Pd", "Pd", "Pd", "Pd", "Pd", "Pd", "Pd", "Pd", "Pd", "Si", "Si", "Si", "Si", "Pd", "Pd", "Pd", "Pd", "Pd", "Pd", "Pd", "Pd", "Pd", "Pd", "Pd", "Pd", "Si", "Si", "Si", "Si", "Si", "Si", "Si", "Si", "Pd", "Pd", "Pd", "Pd", "Pd", "Pd", "Pd", "Pd", "Pd", "Pd", "Pd", "Pd", "Si", "Si", "Si", "Si", "Pd", "Pd", "Pd", "Pd", "Pd", "Pd", "Pd", "Pd", "Pd", "Pd", "Pd", "Pd", "Si", "Si", "Si", "Si", "Si", "Si", "Si", "Si", "Pd", "Pd", "Pd", "Pd", "Pd", "Pd", "Pd", "Pd", "Pd", "Pd", "Pd", "Pd", "Si", "Si", "Si", "Si", "Pb", "Pb", "Pb", "Pb", "Pb", "Pb", "Pb", "Pb", "Pb", "Pb", "Pb", "Pb", "Pb", "Pb", "Pb", "Pb", "Pb", "Pb", "Pb", "Pb", "Pb", "Pb", "Pb", "Pb", "Pb", "Pb", "Pb", "Pb", "Pb", "Pb", "Pb", "Pb", "Pb", "Pb", "Pb", "Pb", "Pb", "Pb", "Pb", "Pb", "Pb", "Pb", "Pb", "Pb", "Pb", "Pb", "Pb", "Pb", "Pb", "Pb", "Pb", "Pb"], "positions_angstrom": [[-1.777, 0.001, 5.5], [-8.237, 0.001, 5.5], [-5.007, 5.595, 5.5], [-11.467, 5.595, 5.5], [-5.573, 1.537, 5.502], [-12.033, 1.537, 5.502], [-8.803, 7.131, 5.502], [-15.264, 7.131, 5.502], [-2.344, 4.056, 5.5], [-8.804, 4.056, 5.5], [-5.574, 9.65, 5.5], [-12.034, 9.65, 5.5], [-6.461, 3.729, 5.772], [-12.921, 3.729, 5.772], [-9.691, 9.323, 5.772], [-16.151, 9.323, 5.772], [-3.232, 1.864, 5.774], [-9.692, 1.864, 5.774], [-6.462, 7.459, 5.774], [-12.923, 7.459, 5.774], [-10.407, 11.187, 7.216], [-16.867, 11.187, 7.216], [-7.177, 5.592, 7.216], [-13.637, 5.592, 7.216], [-4.488, 3.417, 7.216], [-10.949, 3.417, 7.216], [-7.719, 9.012, 7.216], [-14.179, 9.012, 7.216], [-1.259, 2.177, 7.217], [-7.719, 2.177, 7.217], [-4.489, 7.771, 7.217], [-10.95, 7.771, 7.217], [-6.461, 11.189, 7.144], [-12.922, 11.189, 7.144], [-3.231, 5.594, 7.144], [-9.691, 5.594, 7.144], [-1.71, 0.0, 8.963], [-8.17, 0.0, 8.963], [-4.94, 5.595, 8.963], [-11.4, 5.595, 8.963], [-5.605, 1.481, 8.963], [-12.066, 1.481, 8.963], [-8.835, 7.075, 8.963], [-15.296, 7.075, 8.963], [-2.375, 4.114, 8.963], [-8.835, 4.114, 8.963], [-5.605, 9.709, 8.963], [-12.066, 9.709, 8.963], [-6.46, 3.73, 8.963], [-12.92, 3.73, 8.963], [-9.69, 9.324, 8.963], [-16.151, 9.324, 8.963], [-3.23, 1.865, 8.963], [-9.69, 1.865, 8.963], [-6.46, 7.46, 8.963], [-12.92, 7.46, 8.963], [-3.918, 0.058, 10.702], [-10.367, 0.06, 10.71], [-7.143, 5.624, 10.715], [-13.61, 5.644, 10.715], [-4.473, 3.372, 10.715], [-10.909, 3.36, 10.7], [-7.691, 8.953, 10.711], [-14.149, 8.965, 10.71], [-1.321, 2.186, 10.707], [-7.771, 2.182, 10.716], [-4.559, 7.764, 10.699], [-10.999, 7.77, 10.713], [0.003, 0.001, 10.718], [-6.456, 0.0, 10.723], [-3.231, 5.599, 10.722], [-9.692, 5.586, 10.724], [-8.202, 11.103, 12.446], [-14.632, 11.125, 12.468], [-4.966, 5.521, 12.482], [-11.42, 5.498, 12.462], [-5.655, 1.542, 12.489], [-12.127, 1.556, 12.453], [-8.883, 7.099, 12.466], [-15.366, 7.144, 12.463], [-15.244, 4.142, 12.467], [-8.757, 4.123, 12.491], [-18.427, 9.725, 12.45], [-11.976, 9.735, 12.46], [-6.458, 3.731, 12.876], [-12.96, 3.732, 12.948], [-9.671, 9.287, 12.918], [-16.127, 9.356, 12.969], [-3.235, 1.859, 12.45], [-9.695, 1.871, 12.455], [-6.451, 7.461, 12.446], [-12.919, 7.458, 12.436], [-3.963, 0.156, 14.245], [-10.436, 0.25, 14.243], [-7.197, 5.845, 14.276], [-13.678, 5.822, 14.212], [-4.258, 3.318, 14.277], [-10.796, 3.347, 14.255], [-7.491, 8.909, 14.236], [-13.951, 8.925, 14.218], [-1.465, 2.026, 14.244], [-7.925, 2.021, 14.279], [-4.629, 7.668, 14.248], [-11.118, 7.617, 14.212], [-6.462, 11.188, 14.147], [-12.886, 11.226, 14.225], [-3.282, 5.606, 14.223], [-9.67, 5.542, 14.227], [-11.786, 9.391, 16.293], [-14.87, 11.022, 16.293], [-9.422, 2.98, 16.702], [-18.004, 9.753, 16.332], [-11.81, 5.525, 16.303], [-12.396, 1.909, 16.352], [-8.4, 10.696, 16.335], [-15.145, 7.466, 16.312], [-15.04, 3.997, 16.306], [-4.343, 1.563, 16.675], [-18.514, 6.627, 16.698], [-6.48, 3.727, 16.066], [-8.834, 7.348, 16.303], [-9.889, 10.254, 19.483], [-6.078, 1.675, 19.464], [-8.268, 4.436, 19.445], [-9.436, 0.834, 19.445], [-10.844, 6.865, 19.391], [-11.88, 3.467, 19.488], [-19.303, 11.154, 19.343], [-13.344, 9.431, 19.388], [-14.315, 5.998, 19.404], [-15.307, 2.478, 19.433], [-16.759, 8.572, 19.479], [-4.776, 4.976, 19.444], [-7.332, 7.773, 19.448], [-1.91, 0.549, 22.279], [-4.394, 3.131, 22.279], [-6.879, 5.714, 22.279], [-7.873, 2.271, 22.279], [-9.364, 8.296, 22.279], [-10.358, 4.853, 22.279], [-11.351, 1.41, 22.279], [-11.848, 10.878, 22.279], [-12.842, 7.435, 22.279], [-13.836, 3.992, 22.279], [-15.327, 10.017, 22.279], [-16.321, 6.574, 22.279], [-18.806, 9.156, 22.279], [-11.352, 8.87, 25.139], [-13.836, 11.452, 25.139], [-9.861, 2.844, 25.139], [-17.315, 10.591, 25.139], [-12.345, 5.427, 25.139], [-13.339, 1.984, 25.139], [-7.873, 9.73, 25.139], [-14.83, 8.009, 25.139], [-15.824, 4.566, 25.139], [-3.897, 1.123, 25.139], [-18.309, 7.148, 25.139], [-6.382, 3.705, 25.139], [-8.867, 6.287, 25.139]]}, "structure_relaxed_by_DFT": {"cell_angstrom": [[-6.46, 11.189, 0.0], [-12.92, 0.0, 0.0], [0.0, 0.0, 30.639]], "elements": ["Pd", "Pd", "Pd", "Pd", "Pd", "Pd", "Pd", "Pd", "Pd", "Pd", "Pd", "Pd", "Si", "Si", "Si", "Si", "Si", "Si", "Si", "Si", "Pd", "Pd", "Pd", "Pd", "Pd", "Pd", "Pd", "Pd", "Pd", "Pd", "Pd", "Pd", "Si", "Si", "Si", "Si", "Pd", "Pd", "Pd", "Pd", "Pd", "Pd", "Pd", "Pd", "Pd", "Pd", "Pd", "Pd", "Si", "Si", "Si", "Si", "Si", "Si", "Si", "Si", "Pd", "Pd", "Pd", "Pd", "Pd", "Pd", "Pd", "Pd", "Pd", "Pd", "Pd", "Pd", "Si", "Si", "Si", "Si", "Pd", "Pd", "Pd", "Pd", "Pd", "Pd", "Pd", "Pd", "Pd", "Pd", "Pd", "Pd", "Si", "Si", "Si", "Si", "Si", "Si", "Si", "Si", "Pd", "Pd", "Pd", "Pd", "Pd", "Pd", "Pd", "Pd", "Pd", "Pd", "Pd", "Pd", "Si", "Si", "Si", "Si", "Pb", "Pb", "Pb", "Pb", "Pb", "Pb", "Pb", "Pb", "Pb", "Pb", "Pb", "Pb", "Pb", "Pb", "Pb", "Pb", "Pb", "Pb", "Pb", "Pb", "Pb", "Pb", "Pb", "Pb", "Pb", "Pb", "Pb", "Pb", "Pb", "Pb", "Pb", "Pb", "Pb", "Pb", "Pb", "Pb", "Pb", "Pb", "Pb", "Pb", "Pb", "Pb", "Pb", "Pb", "Pb", "Pb", "Pb", "Pb", "Pb", "Pb", "Pb", "Pb"], "positions_angstrom": [[-1.777, 0.001, 5.5], [-8.237, 0.001, 5.5], [-5.007, 5.595, 5.5], [-11.467, 5.595, 5.5], [-5.573, 1.537, 5.502], [-12.033, 1.537, 5.502], [-8.803, 7.131, 5.502], [-15.264, 7.131, 5.502], [-2.344, 4.056, 5.5], [-8.804, 4.056, 5.5], [-5.574, 9.65, 5.5], [-12.034, 9.65, 5.5], [-6.461, 3.729, 5.772], [-12.921, 3.729, 5.772], [-9.691, 9.323, 5.772], [-16.151, 9.323, 5.772], [-3.232, 1.864, 5.774], [-9.692, 1.864, 5.774], [-6.462, 7.459, 5.774], [-12.923, 7.459, 5.774], [-10.407, 11.187, 7.216], [-16.867, 11.187, 7.216], [-7.177, 5.592, 7.216], [-13.637, 5.592, 7.216], [-4.488, 3.417, 7.216], [-10.949, 3.417, 7.216], [-7.719, 9.012, 7.216], [-14.179, 9.012, 7.216], [-1.259, 2.177, 7.217], [-7.719, 2.177, 7.217], [-4.489, 7.771, 7.217], [-10.95, 7.771, 7.217], [-6.461, 11.189, 7.144], [-12.922, 11.189, 7.144], [-3.231, 5.594, 7.144], [-9.691, 5.594, 7.144], [-1.71, 0.0, 8.963], [-8.17, 0.0, 8.963], [-4.94, 5.595, 8.963], [-11.4, 5.595, 8.963], [-5.605, 1.481, 8.963], [-12.066, 1.481, 8.963], [-8.835, 7.075, 8.963], [-15.296, 7.075, 8.963], [-2.375, 4.114, 8.963], [-8.835, 4.114, 8.963], [-5.605, 9.709, 8.963], [-12.066, 9.709, 8.963], [-6.46, 3.73, 8.963], [-12.92, 3.73, 8.963], [-9.69, 9.324, 8.963], [-16.151, 9.324, 8.963], [-3.23, 1.865, 8.963], [-9.69, 1.865, 8.963], [-6.46, 7.46, 8.963], [-12.92, 7.46, 8.963], [-3.92, 0.05, 10.678], [-10.365, 0.046, 10.691], [-7.141, 5.589, 10.7], [-13.617, 5.61, 10.69], [-4.515, 3.394, 10.705], [-10.906, 3.366, 10.688], [-7.692, 8.958, 10.695], [-14.18, 8.986, 10.69], [-1.303, 2.196, 10.685], [-7.737, 2.207, 10.706], [-4.551, 7.77, 10.684], [-10.966, 7.783, 10.684], [0.006, 0.0, 10.704], [-6.456, 0.017, 10.707], [-3.257, 5.596, 10.709], [-9.674, 5.568, 10.709], [-8.197, 11.138, 12.398], [-14.618, 11.164, 12.428], [-4.981, 5.553, 12.489], [-11.41, 5.541, 12.402], [-5.624, 1.524, 12.487], [-12.11, 1.54, 12.413], [-8.867, 7.07, 12.42], [-15.341, 7.115, 12.41], [-15.286, 4.138, 12.419], [-8.767, 4.107, 12.502], [-18.451, 9.724, 12.416], [-12.008, 9.722, 12.392], [-6.452, 3.724, 12.615], [-12.965, 3.747, 12.565], [-9.676, 9.279, 12.551], [-16.113, 9.357, 12.619], [-3.231, 1.854, 12.43], [-9.702, 1.875, 12.448], [-6.451, 7.476, 12.437], [-12.921, 7.456, 12.382], [-3.958, 0.002, 14.178], [-10.43, 0.195, 14.161], [-7.225, 5.879, 14.259], [-13.672, 5.756, 14.138], [-4.262, 3.35, 14.241], [-10.927, 3.437, 14.185], [-7.582, 8.959, 14.127], [-13.98, 8.94, 14.14], [-1.412, 2.079, 14.154], [-7.885, 1.999, 14.252], [-4.511, 7.743, 14.189], [-11.091, 7.653, 14.134], [-6.473, 11.198, 14.121], [-12.877, 11.189, 14.192], [-3.262, 5.616, 14.193], [-9.691, 5.567, 14.202], [-11.801, 9.327, 16.245], [-14.884, 10.987, 16.242], [-9.434, 2.96, 16.516], [-17.988, 9.786, 16.306], [-11.834, 5.562, 16.241], [-12.419, 1.92, 16.305], [-8.4, 10.672, 16.305], [-15.098, 7.471, 16.241], [-15.048, 3.988, 16.261], [-4.375, 1.52, 16.497], [-18.489, 6.659, 16.55], [-6.484, 3.761, 16.016], [-8.844, 7.379, 16.249], [-9.89, 10.259, 19.374], [-6.038, 1.703, 19.306], [-8.311, 4.414, 19.28], [-9.405, 0.892, 19.33], [-10.854, 6.84, 19.328], [-11.893, 3.478, 19.382], [-19.316, 11.193, 19.312], [-13.345, 9.43, 19.343], [-14.348, 6.005, 19.333], [-15.378, 2.488, 19.316], [-16.773, 8.606, 19.36], [-4.857, 4.991, 19.315], [-7.325, 7.75, 19.33], [-1.902, 0.542, 22.066], [-4.386, 3.124, 22.066], [-6.871, 5.706, 22.066], [-7.865, 2.263, 22.066], [-9.356, 8.288, 22.066], [-10.35, 4.846, 22.066], [-11.344, 1.403, 22.066], [-11.84, 10.871, 22.066], [-12.834, 7.428, 22.066], [-13.828, 3.985, 22.066], [-15.319, 10.01, 22.066], [-16.313, 6.567, 22.066], [-18.798, 9.149, 22.066], [-11.344, 8.862, 24.927], [-13.828, 11.444, 24.927], [-9.853, 2.837, 24.927], [-17.307, 10.584, 24.927], [-12.337, 5.419, 24.927], [-13.331, 1.976, 24.927], [-7.865, 9.723, 24.927], [-14.822, 8.002, 24.927], [-15.816, 4.559, 24.927], [-3.889, 1.116, 24.927], [-18.301, 7.141, 24.927], [-6.374, 3.698, 24.927], [-8.859, 6.28, 24.927]]}, "work_of_adhesion_is_capped": "The calculated work to part is larger than the metal's own work of cohesion, so the work of adhesion is the latter. The work to part is the interface's, and a margin of under about 0.1 J/m² doesn't settle which would break first.", "notes_on_the_results": {"warnings": ["The first layer's atoms have moved sideways against one another by 0.8 Å in rms, so that layer has turned or rearranged under the rest of the film, and the results are for that structure. In PET-MAD this placing takes 1.48 J/m² to part, against a median of 1.48 for all 16."]}, "run_times": ["search of a film's placings with PET-MAD (160 atoms): 205 s on 16 vCPUs (AMD EPYC).", "r²SCAN+rVV10 relaxation of a slab, 5 runs (52 to 160 atoms): 51 to 1,579 s each on 16 vCPUs (AMD EPYC, Intel Xeon)."]}